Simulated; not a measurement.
{"formula": "CsGdHgSe3", "space_group": "Cmcm", "property": "band gap and magnetic moments under pressure", "method": {"name": "r²SCAN+rVV10, from cells of slightly less and more volume with the shape and atoms relaxed, at 0 K", "program": "dft", "known_error": "In our tests of r²SCAN on nine mostly stiff crystals without moments, the gap's dE/d ln V was on average 1.0 eV from the measured one and its dE/dP 7 meV per GPa, though a soft crystal's error per GPa can be many times that, and those tests say nothing of a magnet's slopes."}, "notes": ["The slopes leave out spin–orbit coupling, which can change them.", "The remaining notes are on the crystal's structure and ground state.", "The gap in r²SCAN+rVV10 is typically 20 to 30% too narrow, by our tests.", "r²SCAN+rVV10 can choose the wrong magnetic order, or give one to a crystal that really has none."], "caution": "Some of these results are doubtful; see the notes after them.", "structure": {"cell": {"a": 4.27, "b": 15.812, "c": 11.096}, "sites": [["Cs", "4c", 0, 0.2564, 0.25], ["Gd", "4a", 0, 0, 0], ["Hg", "4c", 0, 0.5479, 0.25], ["Se", "4c", 0, 0.9395, 0.25], ["Se", "8f", 0, 0.3768, 0.5421]], "relaxed_in": "r²SCAN+rVV10", "starting_structure": "a measured one from the Crystallography Open Database"}, "values": {"gap_slope_with_pressure_meV_per_GPa": 28.7, "gap_slope_with_log_volume_eV": -0.75, "least_direct_gap_slope_with_log_volume_eV": -0.75, "log_moment_slope_with_log_volume": 0.01, "hydrostatic_bulk_modulus_GPa": 26.2}, "ground_state": {"method": "r²SCAN+rVV10", "program": "dft", "energy_above_hull_meV_per_atom": 0, "band_gap_eV": 1.85, "band_gap_with_spin_orbit_eV": 1.75, "magnetic_order": "antiferromagnetic"}, "notes_on_the_results": {"notes": ["With 2% less and more volume (steps of 0.02 in ln V), and the shape and atoms relaxed, in the same magnetic order, the pressure changes by +0.55 and −0.50 GPa, which is a bulk modulus of 26.2 GPa. Each 1% of volume changes a by 0.23%, b by 0.56% and c by 0.21%.", "The r²SCAN+rVV10 gap changes by +15 meV when squeezed and by −16 meV when stretched, so dE/d ln V is −0.75 eV and dE/dP is 28.7 meV per GPa.", "The gap stays direct, so the least direct gap has nearly the same slope.", "The integral of the spin density's size, which is 1.19 μB per atom, changes by −0.01% when squeezed and by +0.01% when stretched, so d ln m/d ln V is 0.01.", "A slope of under 1 eV in the volume is within the method's error, so even its sign is unsure."]}, "run_times": {"this_property": ["r²SCAN+rVV10 relaxation in a fixed cell, 7 runs (24 atoms, 60 k-points, spin-polarised): from 40 s (1 step) to 1.7 min (4 steps) on 16 vCPUs (AMD EPYC), summing to 8.9 min.", "r²SCAN+rVV10 single point with band energies, 3 runs (24 atoms, 60 k-points, spin-polarised): from 44 s (bands at 22 k-points) to 72 s (bands at 56 k-points) on 16 vCPUs (AMD EPYC), summing to 2.7 min.", "Together these used 3.1 vCPU-hours."]}}